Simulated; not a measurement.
{"formula": "LaY2Au2Zn2Si4", "space_group": "Immm", "property": "electric field gradients and quadrupole couplings", "method": {"name": "r²SCAN", "program": "dft", "known_error": "These runs use's own PAW data, which differ from the ground state's."}, "notes": ["The gradients are for atoms at rest. Vzz is the tensor's principal value of largest size. A coupling is the size of eQVzz/h, for the isotope's tabulated quadrupole moment Q (Stone, IAEA, INDC(NDS)-0833, 2021). A site's number counts its element's sites in the structure's order.", "Spin–orbit coupling is left out, which can move the gradients at and beside Au. In our tests it moved some heavy elements' by next to nothing, and Bi's in Bi₂Se₃ by over half."], "caution": "Some of these results are doubtful; see the notes after them.", "structure": {"cell": {"a": 4.182, "b": 4.241, "c": 24.492}, "sites": [["La", "2a", 0, 0, 0], ["Y", "4j", 0.5, 0, 0.1466], ["Au", "4i", 0, 0, 0.2514], ["Zn", "4j", 0.5, 0, 0.404], ["Si", "4i", 0, 0, 0.451], ["Si", "4j", 0.5, 0, 0.3095]], "relaxed_in": "r²SCAN", "starting_structure": "a calculated one from the Open Quantum Materials Database"}, "values": {"sites": {"La": {"Vzz_1e21_V_per_m2": 1.01, "asymmetry": 0.18, "isotope": "139La", "quadrupole_coupling_size_MHz": 5.01, "highest_NQR_line_MHz": 1.07}, "Y": {"Vzz_1e21_V_per_m2": 1.25, "asymmetry": 0.92}, "Au": {"Vzz_1e21_V_per_m2": -11.3, "asymmetry": 0.43, "Vzz_axis": "along c", "isotope": "197Au", "quadrupole_coupling_size_MHz": 150, "highest_NQR_line_MHz": 77.1}, "Zn": {"Vzz_1e21_V_per_m2": 2.53, "asymmetry": 0.94, "isotope": "67Zn", "quadrupole_coupling_size_MHz": 7.46, "highest_NQR_line_MHz": 1.99}, "Si1": {"Vzz_1e21_V_per_m2": 2.46, "asymmetry": 0.2}, "Si2": {"Vzz_1e21_V_per_m2": 0.47, "asymmetry": 0.51}}}, "ground_state": {"method": "r²SCAN", "program": "dft", "energy_above_hull_meV_per_atom": 86, "magnetic_order": "none"}, "notes_on_the_results": {"notes": ["By Löwdin's projections in the DFT code, Au's d orbitals hold 9.58 electrons, and dxy + dx²−y² − (dxz + dyz)/2 − dz² is +0.04, with z along the axis of Vzz. These counts move charge from anions to cations, so they compare only between sites with like neighbours, and to about 0.03 electron. A positive imbalance makes Vzz more positive, but uneven p orbitals, which aren't counted, often outweigh it.", "The gradient at Au is less sure than the known error says. Those of linear gold(I) were 11 to 38% too small, and those of square-planar gold(III) up to 1.9 mm/s off, most of all where the measured one is near zero.", "At La, Y, Zn, Si1 and Si2, a coarser mesh of k-points may change the gradient by up to a quarter, or by 0.04 × 10²¹ V/m² where it is small.", "Where the asymmetry is near 1, Vzz's sign and axis say little."]}, "run_times": {"this_property": ["r²SCAN single point with electric field gradients (11 atoms, 880 k-points): 2.0 min on 4 vCPUs (Intel Xeon).", "r²SCAN single point with electric field gradients on a coarser k-mesh as a check (11 atoms, 400 k-points): 52 s on 4 vCPUs (Intel Xeon).", "r²SCAN single point (11 atoms, 400 k-points): 38 s on 4 vCPUs (Intel Xeon).", "Together these used 14 vCPU-minutes."]}}